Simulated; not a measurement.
{"step": "CHCC* → CH* + C2*", "face": "θ-CuAl₂(101)", "about": "Part of a network of reactions for the thermal atomic layer deposition of CuAl2 on itself. The slab was cut from the crystal at rev-vdW-DF2's lattice (a = 6.044, c = 4.870 Å), and is 6.3 Å thick, with its lowest 42% of atoms held and Al and Cu outermost. In rev-vdW-DF2 its surface energy is 20% above that of the lowest face that was tried, (001), at chemical potentials midway between those of the film's equilibria with its two neighbouring solids. In rev-vdW-DF2's tests of this slab with Cl, CO and an adatom, a finer k-mesh than the energies' moved an energy of adsorption by up to 0.03 eV (2.5%), a wider cell (where the site was the same) by 0.01 eV (1.1%), and more held layers by 0.11 eV (10.4%), where the percentages are of those energies' mean size. By rev-vdW-DF2's static energies this ending would take up more Al even at the film's Al-poor limit, so a lone fragment here binds to a face that would probably be partly covered. The film is taken to be this form of the crystal, though it may grow in another, or be amorphous.", "method": "Plane-wave PAW DFT in our DFT code. rev-vdW-DF2 made the structures and vibrations, from starts that learned potentials proposed, and r²SCAN+rVV10, optB88-vdW and RPBE are single points on those structures. optB88-vdW is close kin to rev-vdW-DF2, so their agreement shows little, and RPBE has no dispersion, so it binds large fragments too weakly. A star marks what is adsorbed. Each fragment is alone in its cell on a clean face, where a film that grows is crowded and rough. Energies are electronic, with no zero-point energy unless they say so. The slab is Al48Cu24, with its lowest 30 atoms held, in a cell of 1.41 nm² by 22.5 Å, with a dipole correction. Its k-mesh is 2×2 shifted for structures and 3×3 shifted for energies, which are extrapolated from a Gaussian smearing of 0.2 eV. Each energy had a search for lower electronic states. rev-vdW-DF2's also tested for a magnet, and the other methods have spin only where it found one. Wavenumbers are with the slab held still, so by the reduced mass the stretch of a bond to one of its atoms is too low, by up to about half where that atom is much the lighter. Reactants and products are each at their lowest found, and apart, from runs that aren't among those timed here. Atoms count as bonded within 1.22 times the sum of their covalent radii plus 0.1 Å, and hollows of different stacking aren't told apart.", "search": "The learned potential PET-MAD began 18 scans and 40 guesses with the bonds half made, and refined the lowest, which it also tried at 24 other places. Another learned potential climbed from 32 copies of the lowest tops. DFT tried 1 of the lowest paths, and a lower one may exist. Moves between sites and conformers are taken to be faster than the step. One calculator jumped between all these structures, which is the likely cause of any warning on its trajectory's energy.", "known_errors": ["Against 15 barriers of small molecules on Ru, Rh, Ir and NiAl, derived from measurements (three are those of functionals that match molecular beams, one of them RPBE), the mean absolute error was 0.41 eV (46% of the mean size) in rev-vdW-DF2, 0.50 (55%) in r²SCAN+rVV10, 0.35 (39%) in optB88-vdW and 0.16 (18%) in RPBE. On average rev-vdW-DF2 put the 7 from the gas 0.56 eV (77%) too low, the 5 splittings on the surface 0.29 eV (31%) too low and the 3 recombinations 0.28 eV (22%) too high. In rev-vdW-DF2, 29 differences between them of over 0.2 eV (0.87 on average) were 58% off, and 86% had the right sign. So rev-vdW-DF2 missed our pass mark (0.2 eV and 25%, with differences under 50% off and 85% right in sign). RPBE met it. Trends between faces are barely tested. No measured case had a halogen, a precursor or a large ligand, or was on Mo or a silicide.", "A random 162 steps were searched again on PET-MAD alone, about three times as hard and from another seed. In rev-vdW-DF2 its top was over 0.1 eV lower (about 14% of a typical barrier) in 24, and that much higher in 11. Only 10 of the lower ones were converged saddles that lead to the products, and those were at most 0.5 eV lower.", "As a test of the program alone, VASP made r²SCAN+rVV10 single points on the same structures for 1099 steps of smaller fragments without spin. Its barriers differed from our DFT code's by a mean 0.004 eV (0.6% of their mean size), and by at most 0.03."], "outcome": "The top is a saddle that was converged on DFT's forces, with a negative curvature along its mode. DFT relaxations from its two sides gave the structures before and after it. Those could stop at 0.05 eV/Å, so either may be a shelf and no true minimum.", "top_above_the_reactants_eV": {"rev-vdW-DF2": 1.42, "r²SCAN+rVV10": 1.37, "optB88-vdW": 1.37, "RPBE": 1.56, "range": "0.19 eV, 13% of their mean size (0.05 eV without RPBE)"}, "reaction_energy_eV": {"rev-vdW-DF2": 0.94, "r²SCAN+rVV10": 0.86, "optB88-vdW": 0.87, "RPBE": 1.16, "range": "0.30 eV, 31% of their mean size (0.08 eV without RPBE)", "signs": "agree"}, "rates": {"about": "By transition-state theory, at kT/h over the highest in free energy of the top and the two sides, with no tunnelling, diffusion or count of equivalent paths. Where two fragments meet, a constant is per site, and is to be multiplied by both coverages. The adsorbate's atoms vibrate harmonically on a rigid slab, with imaginary modes and those under 50 cm⁻¹ raised to that, which understates the entropy of what is loosely bound.", "°C": [200, 300, 400], "forward": {"rev-vdW-DF2_zero_point_change_to_the_top_eV": -0.07, "rev-vdW-DF2_prefactor_over_the_top_at_300_°C_per_s": "5.1e+12", "log10_rate_constant_per_s": {"rev-vdW-DF2": [-1.7, 0.8, 2.6], "r²SCAN+rVV10": [-1.2, 1.2, 3.0], "optB88-vdW": [-1.2, 1.2, 3.0], "RPBE": [-3.2, -0.4, 1.6], "range": [2.0, 1.6, 1.4], "range_without_RPBE": [0.5, 0.4, 0.4]}}, "backward": {"rev-vdW-DF2_zero_point_change_to_the_top_eV": -0.01, "rev-vdW-DF2_prefactor_over_the_top_at_300_°C_per_s": "4.9e+12", "log10_rate_constant_per_s": {"rev-vdW-DF2": [7.7, 8.6, 9.2], "r²SCAN+rVV10": [7.3, 8.3, 8.9], "optB88-vdW": [7.4, 8.4, 9.0], "RPBE": [8.5, 9.2, 9.7], "range": [1.2, 0.9, 0.8], "range_without_RPBE": [0.4, 0.3, 0.3]}}}, "in_rev-vdW-DF2": {"apart": {"CHCC*": "C to 3 Al; C to 1 Al; C to 1 Al and 1 Cu", "CH*": "C to 3 Al and 1 Cu", "C2*": "C to 2 Al and 1 Cu; C to 3 Al"}, "along_the_path": {"before": {"eV_against_the_top_on_the_structures_mesh": -0.66, "parting_C2–C3_Å": 1.42, "bonded": "C to 3 Al; C to 2 Al and 1 Cu; C to 1 Al and 1 Cu"}, "top": {"eV_against_the_top_on_the_structures_mesh": 0.0, "parting_C2–C3_Å": 2.09, "bonded": "C to 3 Al; C to 2 Al and 1 Cu (×2)"}, "after": {"eV_against_the_top_on_the_structures_mesh": -0.64, "parting_C2–C3_Å": 3.23, "bonded": "C to 3 Al; C to 3 Al and 1 Cu; C to 2 Al and 1 Cu"}}, "at_the_top": {"bonds_to_the_slab_Å": {"C1–Al(s)": [2.05, 2.06, 2.06], "C2–Cu(s)": [1.97], "C2–Al(s)": [2.09, 2.25], "C3–Al(s)": [1.95, 2.01], "C3–Cu(s)": [2.1]}, "own_bonds_Å": {"C1–C2": 1.34, "C3–H4": 1.1}, "bader_charge_e": -3.67, "bader_charges_e": {"C1": -1.48, "C2": -0.8, "C3": -1.45, "H4": 0.05}, "work_function_eV": {"clean": 4.6, "with_it": 4.51}, "d_band_centre_of_the_bonded_atoms_when_clean_eV": -3.3, "largest_move_of_a_slab_atom_Å": 1.16, "wavenumbers_cm-1": "267i 254 323 359 438 464 530 583 754 787 1344 3037", "structure_Å": "C1 0.00 0.00 -0.15; C2 -1.14 -0.60 0.24; C3 -2.59 0.66 1.07; H4 -2.62 0.37 2.13; Al(s) 1.06 -0.69 -1.78; Al(s) -1.21 1.65 0.11; Al(s) 1.57 1.31 0.05; Cu(s) -3.01 -0.82 -0.36; Al(s) -1.32 -2.67 0.03; Al(s) -4.12 1.48 0.05"}}, "doubts": ["Some of these results are doubtful; see the notes after them."], "notes_on_the_results": {"doubts": ["CHCC* moves an atom of the slab by 0.82 Å, so it doesn't simply lie on the face as that was cut.", "C2* moves an atom of the slab by 0.76 Å, so it doesn't simply lie on the face as that was cut.", "The top moves an atom of the slab by 1.16 Å, so it doesn't simply lie on the face as that was cut."]}, "run_times": ["a search for a fragment's poses with the learned potential PET-MAD (76 atoms): 557 s on 16 vCPUs (Intel Xeon).", "a search for a step's saddles with the learned potential PET-MAD (76 atoms): 866 s on 16 vCPUs (Intel Xeon).", "rev-vdW-DF2 search for a saddle and its ends in our DFT code, with the learned potential PET-MAD choosing the steps (76 atoms): 307 s on 16 vCPUs (AMD EPYC).", "rev-vdW-DF2 relaxation of a slab in our DFT code (72 atoms): 53 s on 16 vCPUs (Intel Xeon).", "rev-vdW-DF2 single point on a slab in our DFT code, with a search for lower electronic states, 3 runs (72 to 76 atoms): 18 to 276 s each on 16 vCPUs (AMD EPYC, Intel Xeon).", "r²SCAN+rVV10 single point on a slab in our DFT code, with a search for lower electronic states, 2 runs (72 to 76 atoms): 119 to 152 s each on 16 vCPUs (AMD EPYC, Intel Xeon).", "optB88-vdW single point on a slab in our DFT code, with a search for lower electronic states, 2 runs (72 to 76 atoms): 28 to 48 s each on 16 vCPUs (AMD EPYC).", "RPBE single point on a slab in our DFT code, with a search for lower electronic states, 2 runs (72 to 76 atoms): 21 to 31 s each on 16 vCPUs (AMD EPYC).", "searches for saddles and their ends with a learned potential, and not DFT (76 atoms): 20 s on one shared H100.", "rev-vdW-DF2 force constants of an adsorbate by finite differences in our DFT code (76 atoms): 658 s on 16 vCPUs (Intel Xeon)."]}